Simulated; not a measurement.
{"material": "amorphous SiO₂/largely crystalline HfO₂ with an oxide layer of 75% Tl and 25% Sc", "family": "dipole layers between amorphous silica and largely crystalline hafnia", "design": {"dopant": "Sc", "codopant": "Tl", "share": 75}, "added_cations_1e14_per_cm2": {"Sc": 1.81, "Tl": 5.44}, "method": "Learned potentials made this structure. NEP89 quenched the two films, and PET-MAD relaxed them, and then, with every mass set to 25 u, melted the middle of the stack at 5000 K, held it at 3200 K for 4.5 ps, cooled it to 1400 K in 9 ps and then to 100 K, and relaxed it. r²SCAN at 500 eV (PAW, Γ point, dipole correction) then relaxed it for up to 12 steps, towards 0.12 eV/Å. Atoms tagged 0 stayed where the potentials put them, and those tagged 2 moved as one body. The undoped stacks' and crystalline oxides' values were calculated beforehand in the DFT code, with the same PAW files. A threshold shift is the vacuum step of a blank, which is the same stack with a layer of HfO₂, less this stack's.", "check_against_measurements": "This method missed its check: for six elements, differences between mean shifts were 0.32 V off, where 0.25 was allowed and predicting no change gives 0.44. That supports a large change's direction, and not its size. The other quantities are unchecked. Measured with Sc alone, in other stacks: −0.05 V for a whole film of its oxide, with fixed charge taken out (Adachi et al., ECS Transactions 11(4), 157, 2007). No measured shift was compared for Tl.", "limits": "There is no silicon channel, gate metal or fixed charge, and the layer was put at the interface by hand. The potentials have no explicit long-range electrostatics. PET-MAD's energies favour large dipoles more than r²SCAN's do, so it probably exaggerates differences between layers. The slab's free faces can set its gap. The melt's height is fixed by an assumed volume for each oxide, which the added thickness mostly repeats.", "note": "This is one small glass. Its step scatters from glass to glass by 0.6 to 1.2 V, depending on the layer, so only the mean of many is a prediction. A state's shares are as the DFT code divides it among the atoms, and another division would give other shares.", "zero_of_the_shifts": "The blank only adds HfO₂ to HfO₂, which should shift nothing, yet its vacuum step lies 0.26 ± 0.05 V from that of the stack with no layer, for an unknown cause. So the zero of these shifts is unsure by about that much, and those from the blank were mostly more negative than the measured ones.", "threshold_shift_of_all_cells_V": {"mean": -1.043, "standard_error": 0.072, "cells": 125, "mean_from_the_stack_with_no_layer": -0.776}, "r2SCAN": {"vacuum_step_hafnia_less_silica_eV": -1.787, "slab_gap_eV": 2.44, "highest_filled_state_shares": {"O": 0.71, "Si": 0.04, "Hf": 0.0, "Tl": 0.25, "Sc": 0.0}, "lowest_empty_state_shares": {"O": 0.3, "Si": 0.01, "Hf": 0.08, "Tl": 0.59, "Sc": 0.02}, "threshold_shift_V": 0.399, "largest_force_left_eV_per_angstrom": 0.107, "dopants": {"Sc": {"effective_coordination_number": 5.19, "oxygen_bond_angstrom": 2.065, "share_of_its_oxygens_on_Si": 0.09, "share_of_its_oxygens_on_Hf": 0.91}, "Tl": {"effective_coordination_number": 3.32, "oxygen_bond_angstrom": 2.578, "share_of_its_oxygens_on_Si": 0.58, "share_of_its_oxygens_on_Hf": 0.47}}, "Si_O_Si_bridges": 45, "oxygens_on_one_Si": 6, "O_O_bonds": 0}, "structure_from_the_learned_potentials": {"cell_angstrom": [10.5, 10.5, 29.0], "elements": "O O O Si O O Si Si O O O O O O Si O O Si Si O O O Si O O Si Si Si Si O O O Si Si O O O O O O O O O Si O Si O O O O O O Si Si Si O Si O Si O Si O O Si O Si Si O O O O O O O Hf O O O Hf O O O Hf O O O O Hf Hf Hf O Hf Hf Hf O Hf Hf O Hf O Hf Hf O O O Hf Hf O O O O O Hf O O O Hf O O O Hf Hf O Hf O Hf Hf O O O O O O O O O Hf O O O O O O O Tl O Sc O Tl O Tl Tl O Sc O Tl Tl O", "tags": "00101011101100111000011000001111010101111000110011001100011111110000110021212221121112122211212111211121221221111212221222212111111222112222121211111111111111", "positions_angstrom": [[1.993, 1.491, 8.846], [4.124, 2.274, 7.449], [1.628, 9.484, 12.304], [9.264, 4.665, 5.925], [9.068, 8.56, 9.774], [5.684, 2.677, 5.418], [4.606, 9.846, 9.452], [3.647, 3.588, 11.272], [9.755, 10.325, 13.184], [8.797, 4.752, 7.479], [6.262, 8.916, 11.834], [0.843, 5.748, 9.706], [2.145, 7.383, 7.909], [10.11, 0.345, 8.601], [6.391, 4.89, 10.885], [0.916, 6.607, 12.32], [3.606, 3.405, 9.683], [0.971, 0.713, 7.839], [4.201, 2.12, 5.843], [4.209, 0.537, 5.481], [8.827, 8.846, 5.934], [3.456, 2.208, 12.09], [8.799, 9.99, 9.166], [0.707, 1.694, 6.556], [6.186, 9.282, 5.914], [2.077, 8.446, 6.676], [9.853, 7.606, 6.244], [4.667, 9.713, 6.302], [2.84, 1.855, 13.557], [3.676, 7.849, 11.629], [7.754, 4.484, 11.685], [6.686, 4.627, 9.29], [0.854, 7.152, 8.874], [9.028, 3.542, 11.243], [7.365, 2.613, 7.548], [5.179, 4.05, 11.55], [4.688, 10.034, 7.89], [3.147, 9.887, 10.135], [10.408, 4.277, 11.596], [1.236, 8.188, 10.1], [1.263, 1.401, 13.381], [10.065, 7.369, 7.871], [2.804, 2.816, 5.27], [7.881, 3.848, 8.466], [5.493, 0.401, 10.346], [8.639, 1.059, 13.211], [1.689, 9.894, 7.281], [1.978, 3.761, 7.547], [8.838, 3.251, 9.662], [6.015, 6.422, 11.22], [3.549, 8.567, 6.001], [7.71, 10.076, 7.938], [2.39, 8.782, 11.064], [1.07, 5.394, 11.31], [2.926, 2.761, 8.416], [8.186, 3.61, 5.252], [1.425, 3.113, 6.162], [5.205, 8.332, 9.595], [6.725, 10.415, 11.29], [7.117, 0.61, 12.725], [5.244, 7.828, 11.121], [9.076, 2.241, 12.193], [3.533, 0.592, 14.287], [0.899, 10.3, 13.495], [9.304, 6.249, 5.508], [7.235, 2.443, 5.926], [7.643, 9.903, 6.327], [7.726, 0.898, 5.636], [8.05, 0.256, 10.427], [2.509, 4.672, 11.608], [0.268, 4.088, 5.591], [0.856, 7.983, 5.693], [8.285, 4.905, 23.696], [6.471, 10.199, 17.899], [1.741, 3.152, 23.32], [4.086, 8.37, 19.995], [8.283, 1.406, 23.692], [0.269, 10.154, 21.934], [9.656, 8.403, 22.221], [4.168, 1.554, 20.041], [3.832, 3.555, 18.044], [0.267, 3.155, 21.933], [5.224, 8.401, 18.243], [9.285, 6.657, 18.047], [1.314, 6.78, 18.064], [2.992, 10.16, 21.737], [1.436, 1.549, 16.594], [1.742, 10.154, 23.322], [1.742, 6.652, 23.316], [6.992, 6.653, 23.324], [6.797, 8.447, 19.7], [2.796, 3.2, 19.728], [4.408, 8.405, 22.218], [2.594, 10.096, 19.669], [3.036, 8.405, 23.688], [7.954, 10.156, 19.575], [7.951, 6.706, 19.572], [6.912, 1.409, 19.765], [6.988, 3.153, 23.321], [1.399, 9.911, 17.946], [8.078, 3.129, 19.564], [0.106, 5.074, 18.275], [0.593, 1.404, 23.748], [3.959, 10.216, 18.262], [3.036, 4.903, 23.686], [9.655, 1.404, 22.221], [0.109, 1.235, 18.143], [5.844, 8.407, 23.748], [5.518, 3.152, 21.93], [4.022, 6.564, 18.105], [9.428, 1.348, 20.026], [1.579, 4.814, 19.687], [5.34, 1.394, 18.321], [2.994, 6.655, 21.732], [4.188, 8.731, 16.33], [5.52, 6.655, 21.934], [4.403, 1.403, 22.221], [0.595, 4.906, 23.746], [9.572, 3.086, 18.079], [8.243, 10.154, 21.737], [6.991, 10.154, 23.32], [9.654, 4.904, 22.221], [8.286, 8.404, 23.694], [5.42, 4.954, 18.532], [0.595, 8.401, 23.747], [2.663, 6.679, 19.61], [2.985, 10.367, 16.176], [6.895, 4.906, 19.881], [1.547, 8.392, 20.01], [1.61, 1.536, 19.493], [9.383, 4.887, 20.036], [8.242, 6.654, 21.738], [0.27, 6.653, 21.926], [5.843, 4.903, 23.745], [6.462, 3.201, 18.026], [4.144, 4.925, 20.142], [4.407, 4.903, 22.216], [5.842, 1.403, 23.747], [2.989, 3.149, 21.733], [3.034, 1.405, 23.696], [9.309, 8.418, 20.073], [8.24, 3.157, 21.736], [6.48, 6.642, 17.997], [5.522, 10.155, 21.928], [7.951, 9.648, 15.775], [4.272, 1.501, 16.554], [2.675, 3.072, 16.382], [1.2, 4.343, 16.789], [8.985, 7.795, 11.866], [1.31, 9.65, 14.925], [10.253, 3.45, 14.709], [0.163, 7.009, 14.483], [8.472, 1.531, 14.736], [0.118, 8.362, 18.51], [2.918, 3.21, 14.438], [5.941, 2.473, 14.618], [3.183, 6.654, 15.684], [9.291, 10.158, 17.98]]}, "structure_after_r2SCAN": {"cell_angstrom": [10.5, 10.5, 29.0], "elements": "O O O Si O O Si Si O O O O O O Si O O Si Si O O O Si O O Si Si Si Si O O O Si Si O O O O O O O O O Si O Si O O O O O O Si Si Si O Si O Si O Si O O Si O Si Si O O O O O O O Hf O O O Hf O O O Hf O O O O Hf Hf Hf O Hf Hf Hf O Hf Hf O Hf O Hf Hf O O O Hf Hf O O O O O Hf O O O Hf O O O Hf Hf O Hf O Hf Hf O O O O O O O O O Hf O O O O O O O Tl O Sc O Tl O Tl Tl O Sc O Tl Tl O", "tags": "00101011101100111000011000001111010101111000110011001100011111110000110021212221121112122211212111211121221221111212221222212111111222112222121211111111111111", "positions_angstrom": [[1.993, 1.491, 8.846], [4.124, 2.274, 7.449], [1.596, 9.515, 12.328], [9.264, 4.665, 5.925], [9.066, 8.562, 9.761], [5.684, 2.677, 5.418], [4.579, 9.864, 9.45], [3.681, 3.73, 11.184], [9.703, 10.382, 13.141], [8.797, 4.752, 7.479], [6.232, 8.948, 11.841], [0.795, 5.754, 9.69], [2.145, 7.383, 7.909], [10.11, 0.345, 8.601], [6.445, 4.95, 10.859], [0.796, 6.566, 12.327], [3.643, 3.486, 9.614], [0.971, 0.713, 7.839], [4.201, 2.12, 5.843], [4.209, 0.537, 5.481], [8.827, 8.846, 5.934], [3.375, 2.376, 11.99], [8.797, 9.999, 9.161], [0.707, 1.694, 6.556], [6.186, 9.282, 5.914], [2.077, 8.446, 6.676], [9.853, 7.606, 6.244], [4.667, 9.713, 6.302], [2.643, 2.146, 13.417], [3.656, 7.9, 11.671], [7.844, 4.604, 11.629], [6.713, 4.679, 9.27], [0.854, 7.152, 8.874], [9.07, 3.574, 11.208], [7.365, 2.613, 7.548], [5.24, 4.078, 11.506], [4.688, 10.034, 7.89], [3.122, 9.914, 10.14], [10.518, 4.18, 11.536], [1.246, 8.173, 10.12], [1.14, 1.536, 13.184], [10.065, 7.369, 7.871], [2.804, 2.816, 5.27], [7.881, 3.848, 8.466], [5.474, 0.418, 10.334], [8.591, 1.116, 13.191], [1.689, 9.894, 7.281], [1.978, 3.761, 7.547], [8.838, 3.241, 9.647], [6.004, 6.46, 11.223], [3.549, 8.567, 6.001], [7.71, 10.076, 7.938], [2.369, 8.82, 11.08], [1.074, 5.409, 11.281], [2.926, 2.761, 8.416], [8.186, 3.61, 5.252], [1.425, 3.113, 6.162], [5.163, 8.346, 9.61], [6.701, 10.439, 11.283], [7.072, 0.65, 12.714], [5.216, 7.856, 11.138], [8.989, 2.302, 12.18], [3.443, 1.004, 14.231], [0.846, 10.442, 13.433], [9.304, 6.249, 5.508], [7.235, 2.443, 5.926], [7.643, 9.903, 6.327], [7.726, 0.898, 5.636], [8.038, 0.243, 10.431], [2.603, 4.878, 11.491], [0.268, 4.088, 5.591], [0.856, 7.983, 5.693], [8.161, 5.585, 23.527], [6.362, 10.858, 17.759], [1.617, 3.832, 23.151], [3.966, 9.032, 19.853], [8.159, 2.086, 23.523], [0.145, 10.833, 21.766], [9.532, 9.082, 22.052], [4.055, 2.235, 19.87], [3.706, 4.234, 17.85], [0.143, 3.834, 21.764], [5.125, 9.048, 18.122], [9.178, 7.326, 17.876], [1.214, 7.443, 17.9], [2.868, 10.84, 21.568], [1.24, 2.182, 16.386], [1.618, 10.833, 23.153], [1.618, 7.332, 23.147], [6.868, 7.333, 23.155], [6.69, 9.106, 19.555], [2.694, 3.875, 19.545], [4.284, 9.085, 22.049], [2.474, 10.771, 19.522], [2.912, 9.085, 23.519], [7.839, 10.821, 19.412], [7.85, 7.361, 19.402], [6.793, 2.076, 19.612], [6.864, 3.832, 23.152], [1.304, 10.578, 17.797], [7.95, 3.796, 19.389], [0.006, 5.737, 18.091], [0.469, 2.084, 23.579], [3.857, 10.854, 18.139], [2.912, 5.582, 23.518], [9.531, 2.083, 22.052], [-0.025, 1.899, 17.978], [5.72, 9.087, 23.58], [5.394, 3.832, 21.761], [3.921, 7.228, 17.968], [9.31, 2.023, 19.86], [1.46, 5.469, 19.505], [5.23, 2.052, 18.16], [2.87, 7.335, 21.563], [4.126, 9.343, 16.224], [5.396, 7.335, 21.765], [4.279, 2.082, 22.052], [0.471, 5.586, 23.577], [9.442, 3.741, 17.9], [8.119, 10.833, 21.568], [6.867, 10.833, 23.152], [9.53, 5.584, 22.052], [8.162, 9.083, 23.525], [5.309, 5.61, 18.365], [0.471, 9.08, 23.578], [2.547, 7.34, 19.447], [2.85, 10.912, 16.121], [6.771, 5.565, 19.721], [1.431, 9.062, 19.848], [1.5, 2.22, 19.298], [9.265, 5.561, 19.853], [8.118, 7.333, 21.569], [0.146, 7.332, 21.758], [5.719, 5.583, 23.576], [6.351, 3.855, 17.87], [4.032, 5.58, 19.976], [4.283, 5.583, 22.047], [5.718, 2.082, 23.578], [2.865, 3.829, 21.564], [2.91, 2.085, 23.527], [9.197, 9.078, 19.911], [8.116, 3.837, 21.568], [6.382, 7.297, 17.842], [5.398, 10.834, 21.759], [7.854, 9.911, 15.752], [4.082, 2.129, 16.434], [2.54, 3.672, 16.162], [1.085, 4.963, 16.619], [8.951, 7.821, 11.844], [1.288, 9.986, 14.927], [10.034, 3.67, 14.655], [0.093, 7.052, 14.485], [8.446, 1.604, 14.712], [0.012, 9.022, 18.34], [2.586, 3.557, 14.199], [5.723, 2.549, 14.325], [3.178, 7.327, 15.502], [9.194, 10.801, 17.842]]}, "run_times": ["melt and quench of 2 cells with the learned potential PET-MAD, 64 runs (158 atoms): 2,250 to 5,019 s each on 4 vCPUs (AMD EPYC, Intel Xeon).", "r²SCAN relaxation, 125 runs (158 atoms): 89 to 966 s each on 16 vCPUs (AMD EPYC, Intel Xeon).", "HSE06 single point, 4 runs (158 atoms): 521 to 695 s each on 16 vCPUs (AMD EPYC, Intel Xeon)."]}